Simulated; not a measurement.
{"formula": "Cu2Cr3AsS8", "space_group": "R-3m", "property": "band gap", "method": {"name": "HSE06, without phonons or spin–orbit coupling", "program": "dft", "known_error": "In our tests HSE06 left no gap in two magnets that are measured to have one of about 1 eV or more."}, "notes": ["The calculation keeps the crystal's symmetry, so it could miss a gap that needs orbitals or charges to order, or atoms to pair.", "The remaining notes are on the crystal's structure and ground state.", "Without a U, r²SCAN can turn an insulating sulfide or selenide with moments into a metal, as r²SCAN did GaV₄S₈ in our tests, though most such metals had no gap in HSE06 either.", "r²SCAN can give a metal moments that are too large, or that the real one lacks, and can choose the wrong order."], "caution": "The crystal's structure or ground state is in some doubt; see the notes after the results.", "structure": {"cell": {"a": 6.96, "c": 17.375}, "sites": [["Cu", "6c", 0, 0, 0.3712], ["Cr", "9d", 0.5, 0, 0.5], ["As", "3a", 0, 0, 0], ["S", "6c", 0, 0, 0.2415], ["S", "18h", 0.1588, 0.8412, 0.088]], "relaxed_in": "r²SCAN", "starting_structure": "a guess, made by putting other elements into another crystal's structure, and relaxing or resizing it with learned potentials"}, "values": {"band_gap_eV": 0.0}, "ground_state": {"method": "r²SCAN", "program": "dft", "energy_above_hull_meV_per_atom": 0, "band_gap_eV": 0.0, "magnetic_order": "ferromagnetic", "kind_of_order_is_decided_in_this_method": false}, "notes_on_the_results": {"notes": ["Neither spin has a gap at the Fermi level in HSE06.", "The remaining notes are on the crystal's structure and ground state.", "The magnetic order is undecided, since the lowest states are too close to rank with confidence."]}, "run_times": {"this_property": ["HSE06 single point with band energies, 2 runs (14 atoms, 4×4×4 k-mesh, bands at 4 k-points, spin-polarised): 83 to 95 s each on 16 vCPUs (AMD EPYC).", "PBEsol+U single point, 6 runs (14 atoms, 16 k-points, spin-polarised): 6 to 11 s each on 4 vCPUs (AMD EPYC), summing to 53 s.", "PBEsol+U search for the lowest filling of the orbitals (14 atoms, 16 k-points, spin-polarised, light settings): 6 s on 4 vCPUs (AMD EPYC).", "Together these used 51 vCPU-minutes."]}}